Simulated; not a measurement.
{"formula": "W6PCl17", "space_group": "C2", "property": "surface energy and band edges", "of": {"face": "(1 1 0)", "terminations": ["Cl, with 2 Cl at 2.19 Å beneath it as cut", "5 Cl, with W at 1.39 Å beneath it as cut"]}, "method": {"name": "r²SCAN+U+rVV10 (U = 3 eV on W) on a slab", "program": "dft"}, "notes": ["The cut breaks no bond between nearest neighbours.", "The slab's two sides differ, so its energy and stress are their means, and any pair of numbers is in the order of the terminations.", "With a U, the d or f electrons at a face may have several states, and no other was sought.", "The slab is bare and stoichiometric. A learned potential (PET-OMat) chose its cut.", "The values leave out spin–orbit coupling.", "The remaining notes are on the crystal's structure and ground state.", "The crystal's structure is within 0.1 Å of space group Imm2.", "The magnetic orders were compared without spin–orbit coupling, which is strong on W, and can change which is lowest.", "r²SCAN+U+rVV10 can choose the wrong magnetic order, or give one to a crystal that really has none.", "With a U, an order of the d orbitals can distort a crystal far more than it really does."], "caution": "Some of these results are doubtful; see the notes after them.", "structure": {"cell": {"a": 17.694, "b": 9.91, "c": 7.013, "beta": 113.08}, "sites": [["W", "4c", 0.0003, 0, 0.2308], ["W", "4c", 0.0871, 0.4127, 0.088], ["W", "4c", 0.1509, 0.1382, 0.1486], ["P", "2a", 0, 0.1921, 0], ["Cl", "2a", 0, 0.816, 0], ["Cl", "2b", 0, 0.1617, 0.5], ["Cl", "2b", 0, 0.8321, 0.5], ["Cl", "4c", 0.0005, 0.5162, 0.7531], ["Cl", "4c", 0.1477, 0.9683, 0.3961], ["Cl", "4c", 0.1479, 0.9699, 0.8978], ["Cl", "4c", 0.1682, 0.3054, 0.42], ["Cl", "4c", 0.1684, 0.3078, 0.9147], ["Cl", "4c", 0.1726, 0.6023, 0.1712], ["Cl", "4c", 0.2075, 0.6198, 0.7059]], "relaxed_in": "r²SCAN+U+rVV10 (U = 3 eV on W)", "starting_structure": "a calculated one from the Materials Project", "slab": {"atoms": 144, "thickness_A": 25.4, "surface_cell": {"a": 10.17, "b": 14.03, "gamma": 69.6}}}, "values": {"mean_surface_energy_J_per_m2": null, "ionisation_energy_eV": null, "electron_affinity_eV": null}, "ground_state": {"method": "r²SCAN+U+rVV10", "program": "dft", "energy_above_hull_meV_per_atom": 137, "magnetic_order": "antiferromagnetic"}, "notes_on_the_results": {"notes": ["Those differ slightly, which adds to the error of any difference between the runs, and can by itself fail a check.", "As cut, the slab has an electric field inside, from a polar cut or from charge that passes between its sides, and it wasn't relaxed. Another termination of this face needn't have one. Such a field tilts a slab's levels, and makes its energy depend on its thickness. So its figures are unreliable, and none is given as a value.", "The remaining notes are on the crystal's structure and ground state.", "The crystal's relaxation began in space group Imm2 with 24 atoms in the primitive cell, and didn't keep that symmetry.", "The lowest calculated mixture of competing phases rests on the fitted energy of W, with which that metal's compounds are usually off by 0.1 eV for each of its atoms, and seldom by over 0.3. Alloys and other metal-rich compounds of W are left out in r²SCAN+U+rVV10, and one of them might lower the mixture.", "A U works against bonds between atoms of Mo or W, and favours moments in their place. In this crystal, atoms of Mo or W have moments, and their polyhedra share edges or faces. Not all such neighbours really bond. But if these do, their moments, their couplings and the gap may be false, and a form with shorter bonds may be more stable.", "The gap in r²SCAN+U+rVV10 may be too narrow, but a U on Mo or W can also open a gap in a crystal that is really a metal."], "on_the_method": {"known_error": "None applies, since it gives no value."}}, "run_times": {"this_property": ["The learned potential PET-OMat, first guess at the structure, which DFT may not use (48 atoms): 25 s on 4 vCPUs (AMD EPYC).", "The learned potential PET-OMat, screening and relaxations of candidate slabs, 7 runs: from 10 s (at most 96 atoms) to 8.7 min (at most 200 atoms, 6 faces) on 16 vCPUs (AMD EPYC), summing to 24 min.", "r²SCAN+U+rVV10 relaxation in a fixed cell, 3 runs (spin-polarised): from 1.7 min (48 atoms, 18 k-points, 6 steps) to 11 min (144 atoms, 4 k-points, cell with vacuum, 7 steps) on 16 vCPUs (AMD EPYC), summing to 17 min.", "r²SCAN+U+rVV10 single point, 7 runs (spin-polarised): from 25 s (48 atoms, 12 k-points) to 4.7 min (48 atoms, 192 k-points) on 16 vCPUs (AMD EPYC), summing to 15 min.", "r²SCAN+U+rVV10 single point, 2 runs (spin-polarised, cell with vacuum): 15 min (240 atoms, 4 k-points) and 24 min (144 atoms, 24 k-points) on 32 vCPUs (AMD EPYC).", "r²SCAN+U+rVV10 single point with band energies, 2 runs (spin-polarised): 24 s (48 atoms, 8 k-points, bands at 1 k-point) and 13 min (144 atoms, 6 k-points, bands at 14 k-points, cell with vacuum) on 16 vCPUs (AMD EPYC).", "HSE06 single point with band energies, 2 runs (48 atoms, 4 k-points, bands at 5 k-points, spin-polarised): 2.6 to 5.7 min each on 32 vCPUs.", "PBEsol+U single point, 2 runs (48 atoms, 4 k-points, spin-polarised): 25 to 29 s each on 4 vCPUs (AMD EPYC).", "PBEsol+U search for the lowest filling of the orbitals (48 atoms, 4 k-points, spin-polarised, light settings): 2.9 min on 4 vCPUs (AMD EPYC).", "HSE06 single point (96 atoms, 2 k-points, spin-polarised, cell with vacuum): 95 min on 32 vCPUs (Intel Xeon).", "r²SCAN+U+rVV10 single point (144 atoms, 4 k-points, spin-polarised, cell with vacuum): 15 min on 32 vCPUs (Intel Xeon).", "r²SCAN+U+rVV10 single point, out of memory (240 atoms, 4 k-points, spin-polarised, cell with vacuum): 81 s on 32 vCPUs (Intel Xeon).", "Together these used 104 vCPU-hours.", "These runs were for 4 cuts of its faces together."]}}